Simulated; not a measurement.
{"formula": "InSn3", "space_group": "I4/mmm", "property": "plasma frequency and Fermi velocity", "method": {"name": "r²SCAN", "program": "The DFT code and BoltzTraP2 26.3.1", "known_error": "In our tests on 28 metals, its plasma frequencies missed the measured ones by 13% in the median and were mostly too high, most of all in the magnets Fe and FeSn, at 1.7 and 2.6 times the measured."}, "notes": ["BoltzTraP2 interpolated the bands from 3434 irreducible k-points. The sums over the Fermi surface are at 300 K, without spin–orbit coupling. The plasma frequency is Drude's, unscreened. All electrons are taken to have one mean free path λ, which isn't calculated. Correlations that make electrons heavier are left out.", "The remaining notes are on the crystal's structure and ground state.", "r²SCAN puts grey tin, the reference for Sn, about 0.1 eV per atom too far below white tin, the metal (against the real difference in Mehl et al., arXiv:2010.07168). So a metal's formation energy can be about 0.1 eV too high for each Sn atom, as our fit to measured intermetallics also finds, with a wide scatter. That changes its energy above the hull only where elemental Sn is a competing phase."], "structure": {"cell": {"a": 5.01, "c": 8.623}, "sites": [["In", "2a", 0, 0, 0], ["Sn", "2b", 0, 0, 0.5], ["Sn", "4d", 0, 0.5, 0.25]], "relaxed_in": "r²SCAN", "starting_structure": "a calculated one from the Alexandria database"}, "values": {"plasma_frequency_eV": 9.86, "rms_fermi_velocity_1e5_m_per_s": 14.5, "resistivity_times_mean_free_path_1e-16_ohm_m2": 7.58, "lowest_plasma_frequency_eV": 9.85, "highest_plasma_frequency_eV": 9.87, "resistivity_times_mean_free_path_along_best_axis_1e-16_ohm_m2": 7.55, "resistivity_times_mean_free_path_along_worst_axis_1e-16_ohm_m2": 7.6}, "ground_state": {"method": "r²SCAN", "program": "dft", "energy_above_hull_meV_per_atom": 171, "magnetic_order": "none"}, "notes_on_the_results": {"notes": ["The plasma frequency is 9.85 eV in the ab plane and 9.87 along c, with a root mean square of 9.86. On their own k-mesh, these sums have 0.48 states per eV and atom at the Fermi level.", "The resistivity times λ is 7.60 × 10⁻¹⁶ Ω m² in the ab plane and 7.55 along c, with a harmonic mean of 7.58."]}, "run_times": {"this_property": ["r²SCAN single point with band energies, 7 runs (4 atoms, 432 k-points): from 11 s (bands at 75 k-points) to 18 s (bands at 320 k-points) on 4 vCPUs (AMD EPYC), summing to 1.8 min.", "r²SCAN single point with band energies, 3 runs (4 atoms, 432 k-points): from 8 s to 12 s (both of those: bands at 1,717 k-points) on 16 vCPUs (AMD EPYC), summing to 30 s.", "BoltzTraP2, band interpolation and Boltzmann transport, 4 runs (4 atoms, 6 bands): from 12 s (75 irreducible k-points) to 22 s (1,221 irreducible k-points) on 4 vCPUs (AMD EPYC), summing to 60 s.", "BoltzTraP2, band interpolation and Boltzmann transport (4 atoms, 6 bands, 3,434 irreducible k-points): 78 s on 32 vCPUs (AMD EPYC).", "Together these used 61 vCPU-minutes."]}}